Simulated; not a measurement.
{"formula": "IrF5", "space_group": "C2/c", "property": "electric field gradients and quadrupole couplings", "method": {"name": "r²SCAN+rVV10", "program": "dft", "known_error": "These runs use the DFT code's usual PAW data, as the ground state did."}, "notes": ["The gradients are for atoms at rest. Vzz is the tensor's principal value of largest size. A coupling is the size of eQVzz/h, for the isotope's tabulated quadrupole moment Q (Stone, IAEA, INDC(NDS)-0833, 2021). A site's number counts its element's sites in the structure's order.", "Spin–orbit coupling is left out, which can move the gradients at and beside Ir. In our tests it moved some heavy elements' by next to nothing, and Bi's in Bi₂Se₃ by over half.", "The gradients are those of the magnetic state, whose order, uneven filling of the orbitals or slight distortion can give a site a gradient or an asymmetry that the structure's symmetry forbids. Where it makes a site's atoms differ, the largest is given. An NQR line leaves out the hyperfine field of that order, which would split it.", "The gradient at Ir depends on how its open d shell is filled, which spin–orbit coupling, left out here, can change. In our tests on four salts of Fe with nearly degenerate d orbitals, the splittings were mostly 1.6 to 3 times too large.", "The remaining notes are on the crystal's structure and ground state.", "Without a U, the gap in r²SCAN+rVV10 of a compound with moments on an open d shell can be several times too narrow.", "The magnetic orders were compared without spin–orbit coupling, which is strong on Ir, and can change which is lowest.", "r²SCAN+rVV10 can choose the wrong magnetic order, or give one to a crystal that really has none."], "caution": "The crystal's structure or ground state is in some doubt; see the notes after the results.", "values": {"sites": {"Ir": {"Vzz_1e21_V_per_m2": -43.6, "asymmetry": 0.38, "Vzz_axis": "at 59° to its shortest bond (to F)", "isotope": "191Ir", "quadrupole_coupling_size_MHz": 861, "highest_NQR_line_MHz": 441}, "F1": {"Vzz_1e21_V_per_m2": 20.1, "asymmetry": 0.46}, "F2": {"Vzz_1e21_V_per_m2": 17.6, "asymmetry": 0.24}, "F3": {"Vzz_1e21_V_per_m2": 15.3, "asymmetry": 0.22}}}, "structure": {"cell": {"a": 9.515, "b": 4.793, "c": 7.165, "beta": 112.44}, "sites": [["Ir", "4a", 0, 0, 0], ["F", "4e", 0, 0.1725, 0.25], ["F", "8f", 0.0955, 0.3181, 0.9514], ["F", "8f", 0.1923, 0.1423, 0.6393]], "relaxed_in": "r²SCAN+rVV10", "starting_structure": "a calculated one from the Alexandria database"}, "ground_state": {"method": "r²SCAN+rVV10", "program": "dft", "energy_above_hull_meV_per_atom": 36, "magnetic_order": "antiferromagnetic"}, "notes_on_the_results": {"notes": ["By Löwdin's projections in the DFT code, Ir's d orbitals hold 6.43 electrons, and dxy + dx²−y² − (dxz + dyz)/2 − dz² is −0.32, with z along the axis of Vzz. These counts move charge from anions to cations, so they compare only between sites with like neighbours, and to about 0.03 electron. A positive imbalance makes Vzz more positive, but uneven p orbitals, which aren't counted, often outweigh it.", "The gradient at Ir is less sure than the known error says.", "The remaining notes are on the crystal's structure and ground state.", "By the formula's charges, its Ir has four 5d electrons, and in an octahedron spin–orbit coupling usually leaves such an ion with no moment (J = 0). So the real crystal may well have no moments on Ir, and no order of them. In our tests K₂OsBr₆ and Ba₂YIrO₆ kept their moments even with the coupling, though both are really non-magnetic (Warzanowski et al., doi:10.1103/PhysRevB.108.125120, 2023; and Hammerath et al., arXiv:1707.06027, 2017)."]}, "run_times": {"this_property": ["r²SCAN+rVV10 single point with electric field gradients (24 atoms, 140 k-points, spin-polarised): 56 s on 4 vCPUs (Intel Xeon).", "r²SCAN+rVV10 single point (24 atoms, 140 k-points, spin-polarised): 39 s on 16 vCPUs (AMD EPYC).", "Together these used 14 vCPU-minutes."]}}